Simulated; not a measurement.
{"formula": "Rb2O", "space_group": "Fm-3m", "property": "surface energy and band edges", "of": {"face": "(1 1 0)", "termination": "half a plane of Rb2O, with Rb2O at 2.36 Å beneath it as cut"}, "method": {"name": "r²SCAN+rVV10 on a slab, with HSE06 for the band edges that are marked so", "program": "dft", "known_error": "In our tests on ten faces, ionisation energies were on average 0.4 eV off in HSE06 and 0.8 in r²SCAN, and up to 1.1 and 1.7 too low (MgO), and seven faces' affinities 0.3 and 0.4 eV off on average, and up to 0.9 and 1.2; the surface energy is untested."}, "notes": ["The band edges are the crystal's own, and leave out the face's states in the gap.", "The cut leaves half of one plane on each side, and a face that ends in a whole plane can have very different values.", "The cut breaks 12.6 Rb–O (2.90 Å) bonds per nm², for the two new faces together.", "The slab is bare and stoichiometric. A learned potential (PET-OMat) chose its cut and starting positions, from which r²SCAN+rVV10 relaxed it, with its middle held. A reconstruction may have been missed.", "The remaining notes are on the crystal's structure and ground state.", "The gap in r²SCAN+rVV10 is typically 20 to 30% too narrow, by our tests."], "caution": "Some of these results are doubtful; see the notes after them.", "values": {"surface_energy_J_per_m2": 0.35, "ionisation_energy_eV": 2.19, "electron_affinity_eV": 0.4, "ionisation_energy_hse06_eV": 2.67, "electron_affinity_hse06_eV": -0.11, "gap_at_face_eV": 0.78, "filled_surface_states_above_valence_top_eV": 0.17, "empty_surface_states_below_conduction_bottom_eV": 0.85, "tensile_surface_stress_averaged_over_directions_N_per_m": 0.6, "outer_atoms_move_out_from_slab_middle_A": {"Rb": -0.04, "O": -0.39}}, "structure": {"cell": {"a": 6.691}, "sites": [["Rb", "8c", 0.25, 0.25, 0.25], ["O", "4a", 0, 0, 0]], "relaxed_in": "r²SCAN+rVV10", "starting_structure": "a measured one from the Crystallography Open Database", "slab": {"atoms": 60, "thickness_A": 23.7, "surface_cell": {"a": 4.73, "b": 13.38, "gamma": 90.0}}}, "ground_state": {"method": "r²SCAN+rVV10", "program": "dft", "energy_above_hull_meV_per_atom": 0, "magnetic_order": "none"}, "notes_on_the_results": {"notes": ["The lowest of the face's empty states lies only 1.25 eV under the vacuum level, and so may reach well outside the face.", "Another cut of this face gives 0.39 J/m²."]}, "run_times": {"this_property": ["The learned potential PET-OMat, first guess at the structure, which DFT may not use (3 atoms): 7 s on 4 vCPUs (Intel Xeon).", "The learned potential PET-OMat, screening and relaxations of candidate slabs, 3 runs (at most 128 atoms): from 46 s (1 face) to 3.1 min (8 faces) on 16 vCPUs (AMD EPYC), summing to 4.8 min.", "r²SCAN+rVV10 relaxation in a fixed cell, 2 runs (cell with vacuum, 5 steps): 8 s (12 atoms, 16 k-points) and 2.7 min (42 atoms, 8 k-points) on 4 vCPUs (Intel Xeon).", "r²SCAN+rVV10 relaxation in a fixed cell, 6 runs (cell with vacuum): from 9 s (18 atoms, 25 k-points, 2 steps) to 63 s (42 atoms, 15 k-points, 5 steps) on 16 vCPUs, summing to 3.5 min.", "r²SCAN+rVV10 single point, 11 runs: from 5 s (3 atoms, 165 k-points) to 2.1 min (42 atoms, 18 k-points, cell with vacuum) on 4 vCPUs, summing to 4.7 min.", "r²SCAN+rVV10 single point, 5 runs (cell with vacuum): from 11 s (30 atoms, 8 k-points) to 47 s (60 atoms, 18 k-points) on 16 vCPUs, summing to 2.4 min.", "r²SCAN+rVV10 single point with band energies, 4 runs (cell with vacuum): from 12 s (18 atoms, 36 k-points, bands at 12 k-points) to 68 s (60 atoms, 18 k-points, bands at 18 k-points) on 16 vCPUs (Intel Xeon), summing to 2.6 min.", "r²SCAN+rVV10 single point with band energies (3 atoms, 5×5×5 k-mesh, bands at 1 k-point): 4 s on 4 vCPUs (Intel Xeon).", "HSE06 single point with band energies (3 atoms, 5×5×5 k-mesh, bands at 2 k-points): 5 s on 16 vCPUs (Intel Xeon).", "HSE06 single point, 4 runs (cell with vacuum): from 11 s (12 atoms, 16 k-points) to 3.1 min (42 atoms, 8 k-points) on 16 vCPUs (Intel Xeon), summing to 6.0 min.", "Together these used 5.7 vCPU-hours.", "These runs were for 4 cuts of its faces together."]}}